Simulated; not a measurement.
{"formula": "EuAl2Cl8", "space_group": "P2/c", "property": "lattice thermal conductivity", "of": {"temperature_K": 300}, "method": {"name": "the phonons' Boltzmann equation with three-phonon, four-phonon and isotope scattering but none by spins, and wave-like tunnelling between branches, on forces from r²SCAN+rVV10", "program": "The DFT code, phono3py 4.13 and FourPhonon 1.3, with our own scripts for the force constants", "known_error": "Our test against measurement left out runs that failed such a check."}, "notes": ["The crystal is taken as perfectly ordered, and any mixing of its elements on one kind of site, as in a solid solution, would usually lower the conductivity, and greatly if their masses differ widely.", "The forces are those of the ferromagnetic state that was calculated, at 0 K. Heat that the spins carry is left out, and so is their scattering of phonons. That scattering would lower the lattice's part, above all where the spins are disordered. In our test at 300 K, MnF₂, MnO and MnTe, and NiO and Fe₂O₃ with a U, came out at 0.7 to 1.4 times their measured conductivities, but Cr₂O₃ at 3.4 times.", "An element's sites are numbered in the order in which the structure lists them.", "Wavevectors q are in the reciprocal axes of the conventional cell.", "The remaining notes are on the crystal's structure and ground state.", "r²SCAN can make the volume of a compound of divalent Eu 5% too small.", "r²SCAN puts europium's filled 4f states too high, so the real gap may be much wider than r²SCAN's.", "r²SCAN+rVV10 can choose the wrong magnetic order, or give one to a crystal that really has none."], "caution": "Some of these results are doubtful; see the notes after them.", "structure": {"cell": {"a": 6.687, "b": 6.927, "c": 12.783, "beta": 92.29}, "sites": [["Eu", "2e", 0, 0.1696, 0.25], ["Al", "4g", 0.1807, 0.2559, 0.9137], ["Cl", "4g", 0.1242, 0.1697, 0.6185], ["Cl", "4g", 0.2645, 0.4924, 0.3278], ["Cl", "4g", 0.2329, 0.327, 0.076], ["Cl", "4g", 0.351, 0.0086, 0.8676]], "relaxed_in": "r²SCAN+rVV10", "starting_structure": "a calculated one from the Materials Project"}, "values": {"conductivity_W_per_m_K": null}, "ground_state": {"method": "r²SCAN+rVV10", "program": "dft", "energy_above_hull_meV_per_atom": 0, "magnetic_order": "ferromagnetic", "kind_of_order_is_decided_in_this_method": false}, "notes_on_the_results": {"notes": ["The conductivity isn't settled, since much of the heat would pass by tunnelling between modes, which this method overestimates in a crystal of weakly bound layers, chains or molecules.", "The solution itself came to 0.61 W/(m K), as a mean over directions. That and the figures below may be far off, and count as no values. The force constants were fitted to the forces in 70 randomly displaced supercells, with Born charges found by perturbation theory with PBEsol+U, on the crystal as relaxed in that, with a U of 8.8 eV on Eu.", "By direction, the solution came to 0.33 W/(m K) along a, 0.83 along b and 0.67 along c. The lowest isn't settled, since much of it is tunnelling between modes, which this method overestimates across weakly bound layers or chains.", "The heat capacity is 1.38 MJ/(m³ K). In displacements as large as classical thermal motion's, the cubic forces are 20% of the harmonic ones. The strongest bonds set that figure, which says little of a loosely held atom. Over all the modes, most of which carry little heat, the phonons' widths are on average 4.6% of their frequencies. Four-phonon collisions make 18% of the scattering of those that carry the heat.", "Half of the heat is carried by phonons below 27 cm⁻¹, and nine tenths below 88, in a spectrum that reaches 542 and whose widest gap runs from 215 to 346. Half is carried by free paths of over 11 nm, in modes that hold 0.82% of the heat capacity. Half is carried by phonons that are faster than 1.6 km/s, and half by those that live longer than 6.0 ps. These medians follow whichever modes still carry the heat, so more scattering can raise them.", "By frequency, in steps of 20 cm⁻¹ from zero, the shares of the heat are 33, 43, 8, 4, 3, 1, 1, 0, 1 and 0%, with 5% above 200. By branch, counted from the lowest at each wavevector, the first 6 carry 24, 26, 22, 5, 5 and 3%, and the other 60 together 16%.", "These are the 8 modes with the largest shares of the heat on this mesh of 315 wavevectors, each with its number of equivalent wavevectors, its frequency, speed and lifetime, and their joint share: branch 3 at q = (0, 1/7, 0), ×2, 27 cm⁻¹, 3.8 km/s, 12 ps, 3.8%; branch 3 at q = (1/9, 1/7, 0), ×4, 28 cm⁻¹, 3.5 km/s, 8.8 ps, 3.7%; branch 2 at q = (1/9, 0, 0), ×2, 7 cm⁻¹, 1.8 km/s, 46 ps, 2.6%; branch 2 at q = (0, 0, 1/5), ×2, 9 cm⁻¹, 1.8 km/s, 43 ps, 2.1%; branch 3 at q = (0, 0, 1/5), ×2, 18 cm⁻¹, 3.3 km/s, 13 ps, 2.1%; branch 2 at q = (0, 1/7, 0), ×2, 13 cm⁻¹, 1.9 km/s, 25 ps, 2.0%; branch 1 at q = (0, 0, 1/5), ×2, 7 cm⁻¹, 1.7 km/s, 47 ps, 2.0%; branch 3 at q = (1/9, 0, 0), ×2, 14 cm⁻¹, 2.5 km/s, 20 ps, 2.0%. The modes nearest Γ also stand for the longer waves that the mesh misses, so their shares, and those of the lowest frequencies, depend on the mesh. The four-phonon rates are sampled at random, so the lifetime and share of a mode that is scattered mostly that way can be far off.", "It would be 21% higher without four-phonon scattering, the same with one isotope of each element, and the same by relaxation times, which treat every collision as resisting the flow. Tunnelling between modes gives 26% of it, or 0.16 W/(m K), which is left out of the shares of the heat above. Our own correction for the longest sound waves, which phono3py's mesh samples poorly, gives 11% of the conductivity. In grains of 100 nm, whose walls scatter every phonon, it is 0.54 W/(m K), or 89% as much. That includes 0.16 W/(m K) of tunnelling, which was calculated again with the walls' scattering added to the modes' widths. Of the heat in those grains, tunnelling aside, half is carried below 29 cm⁻¹ and nine tenths below 99, and the lowest three branches carry 66%. Tunnelling isn't calculated again for the mean values without four-phonon scattering and with one isotope of each element, but is held at 0.16 W/(m K).", "By the fitted force constants, the lowest optical mode at Γ is 34 cm⁻¹, moving the atoms mostly along a, with 55% of its kinetic energy on Eu and 43% on Cl (14% on Cl2 and 11% on Cl4); and the lowest mode of the waves that double the cell, at q = (1/2, 0, 0), is 18 cm⁻¹, moving the atoms mostly along b, with 54% of its kinetic energy on Cl (14% on Cl2 and 14% on Cl4), 36% on Eu and 10% on Al. Under 40 cm⁻¹ the fit can be off by tens of cm⁻¹, and can hide a weak instability. A mode can be low because its atoms are heavy, so these shares needn't show which atom is held most loosely.", "At 300 K its phonons are strongly damped. Heat then also shifts their frequencies, which is left out, and can change the value by a third or more.", "A separate calculation of its harmonic spectrum, by frozen waves, found no imaginary mode at its own wavevectors.", "The remaining notes are on the crystal's structure and ground state.", "The magnetic order is undecided, since the lowest states are too close to rank with confidence.", "The gap depends on the order: in r²SCAN+rVV10 and on the same k-points, another state, with opposed spins and no net moment, has a gap that is 0.10 eV wider."]}, "run_times": {"this_property": ["Drawing of randomly displaced supercells: 2 s on 4 vCPUs (AMD EPYC).", "r²SCAN+rVV10 single point, 74 runs (spin-polarised): from 30 s (66 atoms, 6 k-points) to 2.3 min (110 atoms, 2×2×2 k-mesh) on 16 vCPUs (AMD EPYC), summing to 80 min.", "PBEsol+U single point (22 atoms, 18 k-points, spin-polarised): 22 s on 4 vCPUs (AMD EPYC).", "PBEsol+U relaxation, 3 runs (22 atoms, spin-polarised): from 12 s (18 k-points, 2 steps) to 30 s (18 k-points, 10 steps) on 16 vCPUs (AMD EPYC), summing to 71 s.", "PBEsol+U single point with band energies, 2 runs (22 atoms, 60 k-points, spin-polarised): 29 s (bands at 36 k-points) and 38 s (bands at 66 k-points) on 16 vCPUs (AMD EPYC).", "PBEsol+U DFPT permittivity and Born charges with their ground state (22 atoms, 18 k-points, further k-points of its own for the field's response, spin-polarised): 61 s on 16 vCPUs (AMD EPYC).", "phono3py and FourPhonon, phonon Boltzmann transport with three-phonon scattering and randomly sampled four-phonon processes, after a fit of force constants to given forces (22 atoms, 315 three-phonon q-points): 5.1 min on 16 vCPUs (AMD EPYC).", "Together these used 23 vCPU-hours."]}}